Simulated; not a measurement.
{"formula": "C17H17NO2S", "space_group": "P2_1", "property": "spin–orbit splittings at the band edges", "method": {"name": "r²SCAN with spin–orbit coupling", "program": "dft", "known_error": "In our tests on 11 semiconductors with no atom heavier than tellurium, r²SCAN's split-off energies were typically 5% under the measured ones (in Carrier and Wei, arXiv:cond-mat/0403409), while its gaps are usually too narrow, and its spin splittings have had only one test against measurement (Sakano et al., arXiv:1205.3005)."}, "notes": ["The bands, and so the gap, were made self-consistent with spin–orbit coupling, with no atom moved.", "Coordinates of k are in the reciprocal axes of the conventional cell.", "The remaining notes are on the crystal's structure and ground state.", "In a crystal of molecules, the gap in r²SCAN+rVV10 was typically 35 to 45% narrower than by G₀W₀ in our tests."], "structure": {"cell": {"a": 5.286, "b": 8.626, "c": 14.826, "beta": 94.52}, "sites": [["C", "2a", -0.0111, 0, 0.269], ["C", "2a", 0.0845, 0.6981, 0.4333], ["C", "2a", 0.0808, 0.0867, 0.3432], ["C", "2a", 0.0907, 0.5983, 0.0456], ["C", "2a", 0.099, 0.0147, 0.1873], ["C", "2a", 0.1828, 0.5389, 0.1288], ["C", "2a", 0.2246, 0.7127, 0.0033], ["C", "2a", 0.2576, 0.6897, 0.3566], ["C", "2a", 0.2785, 0.1916, 0.3365], ["C", "2a", 0.297, 0.1186, 0.1798], ["C", "2a", 0.3328, 0.5233, 0.3337], ["C", "2a", 0.3883, 0.2088, 0.2537], ["C", "2a", 0.4108, 0.5934, 0.1715], ["C", "2a", 0.4279, 0.4284, 0.4161], ["C", "2a", 0.458, 0.2094, 0.8708], ["C", "2a", 0.4508, 0.7686, 0.0455], ["C", "2a", 0.4801, 0.0259, 0.7402], ["H", "2a", 0.0023, 0.8136, 0.4374], ["H", "2a", -0.0027, 0.076, 0.4071], ["H", "2a", 0.0315, 0.9455, 0.1293], ["H", "2a", 0.0871, 0.0548, 0.9861], ["H", "2a", 0.0725, 0.1159, 0.5765], ["H", "2a", 0.0775, 0.448, 0.16], ["H", "2a", 0.1706, 0.4228, 0.7241], ["H", "2a", 0.1912, 0.6732, 0.4974], ["H", "2a", 0.1548, 0.7569, 0.9376], ["H", "2a", 0.1534, 0.7331, 0.2946], ["H", "2a", 0.159, 0.4659, 0.3057], ["H", "2a", 0.2807, 0.2521, 0.8382], ["H", "2a", 0.314, 0.0936, 0.7157], ["H", "2a", 0.3848, 0.1311, 0.1165], ["H", "2a", 0.4008, 0.2135, 0.4724], ["H", "2a", 0.4433, 0.3579, 0.9869], ["H", "2a", 0.4453, 0.8646, 0.4149], ["O", "2a", 0.4623, 0.9874, 0.5153], ["O", "2a", 0.4809, 0.7797, 0.3741], ["N", "2a", 0.3674, 0.2758, 0.414], ["S", "2a", 0.347, 0.8308, 0.7559]], "relaxed_in": "r²SCAN+rVV10", "starting_structure": "a measured one from the Crystallography Open Database"}, "values": {"r²SCAN_gap_without_the_coupling_eV": 3.42, "r²SCAN_gap_with_the_coupling_eV": 3.42, "valence_top_at": "zone-boundary point k = (0.5, 0, −0.5)", "conduction_bottom_at": "near k = (0.5, 0.42, 0)", "valence_spin_splitting_meV": 0, "valence_spin_splitting_coefficient_α_eV_Å": "under 0.05", "conduction_spin_splitting_meV": 0}, "ground_state": {"method": "r²SCAN+rVV10", "program": "dft", "energy_above_hull_meV_per_atom": 163, "magnetic_order": "none"}, "notes_on_the_results": {"notes": ["Without the coupling, neither edge is a threefold level that lies clear of the other bands, so no split-off energy is given.", "Spins at the valence edge: the band's two branches lie within 1 meV of each other. Near the zone-boundary point k = (0.5, 0, −0.5) they have no splitting that is linear in k, or one with a coefficient under 0.05 eV Å.", "Spins at the conduction edge: the band's two branches lie within 1 meV of each other. The edge lies 0.061 Å⁻¹ from the zone-boundary point k = (0.5, 0.5, 0), where time reversal makes them meet, and 6.1 meV lower than the band there. That is more than the splitting, so the edge has been moved by something else, and no linear coefficient describes it."]}, "run_times": {"this_property": ["r²SCAN single point, 2 runs (76 atoms): 13 s (16 k-points) and 31 s (60 k-points) on 16 vCPUs (AMD EPYC).", "r²SCAN single point with band energies, 3 runs (76 atoms, 16 k-points): from 33 s (bands at 37 k-points) to 41 s (bands at 49 k-points) on 16 vCPUs, summing to 1.9 min.", "r²SCAN+SOC single point with band energies (76 atoms, 16 k-points, with a search for the band edges over many further k-points): 3.5 min on 16 vCPUs (AMD EPYC).", "Together these used 98 vCPU-minutes."]}}